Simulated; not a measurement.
{"formula": "RhPdGa2", "space_group": "P4/mmm", "property": "orbital make-up of the electronic states", "method": {"name": "r²SCAN, with Löwdin's projections of the states", "program": "our DFT code", "known_error": "In our tests on 61 crystals, our DFT code and VASP agreed within 0.05 eV on a centre and 1 point on a share nine times in ten, but another choice of orbitals often changes a share by 10 to 60% of itself, and typically moves a centre by 0.1 eV, or by 0.3 for an early metal's d and 0.7 for a metal's p."}, "notes": ["Our DFT code projects the states on free atoms' orbitals, made orthogonal by Löwdin's method, and our own script averages over energy, so counts and shares are approximate.", "A shell's centre is the mean energy of the middle 80% of its filled states, over all its element's atoms, and its marks are the means around their 10% and 90% points. Its count includes its share of the bonds, so a formally empty shell has one too.", "Energies are from the Fermi level, and states are counted down to −12 eV, or −17 for Ga 4s and Ga 4p. A shell may have gaps between its marks, so its centre is a mean and needn't be a level. Weight in a distant band can pull a mark far out, and the centre too.", "Densities of states are of both spins, and are converged to about 5%, except beside narrow peaks and in dips. Those at the Fermi level are averaged over about 0.1 eV, so beside a steep edge they take in its tail.", "The rest of the states lies in shells that aren't named, such as most elements' outer s, or in no orbital, as between the atoms. Most metals' empty p shells aren't projected on, so their neighbours' counts and shares take in part of that weight."], "values": {"filled_shells": {"Rh 4d": {"electrons_per_atom": 8.4, "centre_eV": -3.15, "lower_mark_eV": -5.7, "upper_mark_eV": -1.6}, "Pd 4d": {"electrons_per_atom": 9.3, "centre_eV": -3.84, "lower_mark_eV": -5.8, "upper_mark_eV": -2.2}, "Ga 4s": {"electrons_per_atom": 1.0, "centre_eV": -7.89, "lower_mark_eV": -10.3, "upper_mark_eV": -2.8}, "Ga 4p": {"electrons_per_atom": 2.1, "centre_eV": -4.69, "lower_mark_eV": -8.8, "upper_mark_eV": -1.2}}, "states_at_the_fermi_level_per_eV_per_atom": 0.37, "mean_states_per_eV_per_atom_in_ranges_from_the_fermi_level": {"−1.5 to 0 eV": 0.31, "−0.3 to 0 eV": 0.28, "0 to 0.3 eV": 0.36, "0 to 1.5 eV": 0.38}, "shares_at_the_fermi_level_percent": {"Rh 4d": 35, "Ga 4p": 27, "Ga 4s": 17, "Pd 4d": 15, "the rest": 6}, "states_at_the_fermi_level_per_eV_per_atom_of_its_element": {"Rh 4d": 0.52, "Pd 4d": 0.22, "Ga 4s": 0.13, "Ga 4p": 0.2}}, "structure": {"cell": {"a": 2.894, "c": 6.727}, "sites": [["Rh", "1a", 0, 0, 0], ["Pd", "1b", 0, 0, 0.5], ["Ga", "2h", 0.5, 0.5, 0.2399]], "relaxed_in": "r²SCAN", "starting_structure": "a calculated one from the Alexandria database"}, "ground_state": {"method": "r²SCAN", "program": "our DFT code", "energy_above_hull_meV_per_atom": 64, "magnetic_order": "none"}, "notes_on_the_results": {"notes": ["Within 1.5 eV of the Fermi level the density of states, per eV and atom and averaged over about 0.1 eV, is highest (0.58) at +0.45 eV. It stays above half of that from −0.13 to +1.38 eV. Within 1.5 eV of the Fermi level it is lowest (0.25) at −0.40 eV."]}, "run_times": {"this_property": ["Our DFT code, r²SCAN single point with density of states (4 atoms, 864 k-points, 5,290-point k-mesh for the density of states): 37 s on 4 vCPUs (Intel Xeon)."]}}